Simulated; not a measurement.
{"material": "ScNi₂Ga on diamond(001)", "family": "contacts to diamond", "design": {"semiconductor": "diamond", "face": "(001)", "contact": "ScNi2Ga", "termination": null}, "name": "ScNi₂Ga on diamond(001)", "semiconductor": "diamond", "semiconductor_face": "(001)", "contact": "ScNi2Ga", "contact_structure": "relaxed from COD 1523490", "contact_space_group": "Fm-3m", "spin": "none, so any magnetic order is left out", "terminating_element": null, "segregated_element": null, "method": "Periodic cells of alternating semiconductor and contact, each with two interfaces and its own orientation of the contact, which takes the strain. The learned potential PET-MAD chose each cell's endings and arrangement. Our DFT code then relaxed all but the semiconductor's middle in r²SCAN (PAW, 480 eV). A barrier joins r²SCAN's Fermi level to the bulk's HSE06 band edges through the electrostatic potential in that middle, with spin–orbit coupling in the valence edge. It and the interface energy are means of the cell's two interfaces. The interface energy is against the bulk semiconductor and the strained contact, whose strain energy is the learned potential's, at the chemical potentials given, which are in the middle of any range that is left free, and against the pure element for any added atoms. That with no reservoir has each cell at the potentials that favour it least, of those that the two crystals allow. A relaxation has settled once its forces are under 0.12 eV/Å and the next step promises under 0.03 eV, or once they are under 0.35 eV/Å and two steps have gained under 0.03 eV.", "check_against_measurements": {"summary": "This method failed its comparison with measurements on such contacts. Against published hole barriers of 38 contacts on bare or terminated diamond, it was 0.62 eV off (root mean square), and 0.31 eV too high on average. The difference between two contacts or terminations was 0.66 eV off, which ties with the 0.67 eV of predicting none. Compounds and interface energies are unchecked. That comparison came before terminated faces were made to keep their order, and a rerun of most of those cases was no better. The calculated gap is 5.30 eV, against a measured 5.47 (as quoted by Baumann and Nemanich, Journal of Applied Physics 83, 2072, 1998). So these values are this method's, and aren't known to be a real contact's.", "properties": {}}, "notes": ["with one cell, the barrier is that of the arrangement found, and another search could give a different one", "every interface is clean and at 0 K; the search lets the outer 3 to 4 Å of each crystal mix, which for a reactive metal can take up most or all of the contact, as that may be only 11 Å thick", "the search is short and can miss the lowest arrangement, and the barriers have no image lowering or band bending", "the k-mesh is shifted to leave out the zone's centre, so states at a band's very edge aren't sampled; a negative barrier means that the Fermi level lies in the band, and its size is rough", "VASP supplied the band edges' small steps from the k-mesh to the true extrema, and the spin–orbit shift"], "electron_barrier_eV": 4.19, "hole_barrier_eV": 1.11, "hse06_band_gap_eV": 5.3, "interface_energy_J_per_m2": 3.55, "interface_energy_with_no_reservoir_J_per_m2": 3.93, "values_are": "means over the cells", "cells_without_a_result": 0, "barrier_standard_error_eV": 0.14, "barrier_standard_error_is": "from the 0.14 eV by which such a contact's cells usually scatter", "chemical_potentials_against_the_elements_eV": {"C": 0.0, "Sc": -0.76, "Ni": -0.38, "Ga": -0.76}, "cells": [{"contact_face": "(100)", "contact_strains_percent": [-6.0, -6.0], "area_angstrom2": 31.7, "formula": "C90Ga10Ni16Sc10", "electron_barrier_eV": 4.19, "hole_barrier_eV": 1.11, "interface_energy_J_per_m2": 3.55, "rough_electron_barriers_at_the_semiconductors_upper_and_lower_faces_from_the_field_in_its_middle_eV": [4.09, 4.28], "k_mesh": [6, 6, 1], "largest_force_eV_per_angstrom": 0.263, "relaxation_settled": true, "thickest_mixed_layer_angstrom": 0.0, "contact_atoms": 36, "contact_atoms_over_3.6_angstrom_from_the_semiconductors": 26, "structure_from_the_learned_potential": {"lattice_angstrom": [[2.518, 5.035, 0.0], [-5.035, 2.518, 0.0], [1.041, -1.805, 31.914]], "species": ["Ga", "Sc", "Sc", "Ga", "Ni", "Ni", "Ni", "Ni", "Ga", "Ga", "Sc", "Sc", "C", "C", "C", "C", "C", "C", "C", "C", "C", "C", "C", "C", "C", "C", "C", "C", "C", "C", "C", "C", "C", "C", "C", "C", "C", "C", "C", "C", "C", "C", "C", "C", "C", "C", "C", "C", "C", "C", "C", "C", "C", "C", "C", "C", "C", "C", "C", "C", "C", "C", "C", "C", "C", "C", "C", "C", "C", "C", "C", "C", "C", "C", "C", "C", "C", "C", "C", "C", "C", "C", "C", "C", "C", "C", "C", "C", "C", "C", "C", "C", "C", "C", "C", "C", "C", "C", "C", "C", "C", "C", "Sc", "Ga", "Sc", "Ga", "Ni", "Ni", "Ni", "Ni", "Ga", "Sc", "Sc", "Ga", "Ni", "Ni", "Ni", "Ni", "Ga", "Ga", "Sc", "Sc", "Ni", "Ni", "Ni", "Ni"], "cartesian_positions_angstrom": [[-1.834, 5.689, -12.258], [-3.128, 3.182, -12.302], [0.718, 4.456, -12.206], [-0.58, 1.941, -12.229], [-1.25, 3.807, -10.702], [-2.505, 1.325, -10.643], [-3.71, 5.058, -10.614], [-4.928, 2.532, -10.567], [0.455, 4.29, -9.197], [-2.834, 3.448, -9.027], [-0.722, 1.612, -8.604], [-1.622, 6.137, -8.461], [-2.497, 2.537, -7.197], [0.469, 5.033, -7.093], [2.129, 5.025, -7.044], [-2.97, 5.005, -7.039], [0.476, 2.535, -7.032], [-2.471, 1.29, -6.343], [-2.57, 3.736, -6.278], [-0.0, 1.264, -6.223], [0.113, 3.791, -6.24], [-2.594, 6.287, -6.221], [-1.238, 3.794, -5.398], [-1.257, 6.275, -5.399], [-1.251, 1.328, -5.33], [-3.778, 3.707, -5.305], [1.264, 3.784, -5.243], [-1.26, 5.034, -4.492], [-1.262, 2.544, -4.461], [-3.778, 2.485, -4.458], [-3.777, 5.022, -4.422], [1.264, 5.059, -4.432], [0.0, 5.036, -3.561], [-2.518, 2.518, -3.561], [-2.518, 5.036, -3.561], [0.0, 0.0, -3.561], [0.0, 2.518, -3.561], [0.0, 6.294, -2.67], [-2.518, 3.777, -2.67], [-2.518, 6.294, -2.67], [0.0, 1.259, -2.67], [0.0, 3.777, -2.67], [1.259, 3.777, -1.78], [-1.259, 1.259, -1.78], [-1.259, 3.777, -1.78], [-1.259, 6.294, -1.78], [-3.777, 3.777, -1.78], [1.259, 5.036, -0.89], [-1.259, 2.518, -0.89], [-1.259, 5.036, -0.89], [-3.777, 2.518, -0.89], [1.259, 2.518, -0.89], [-2.518, 5.036, 0.0], [0.0, 0.0, 0.0], [0.0, 2.518, 0.0], [0.0, 5.036, 0.0], [-2.518, 2.518, 0.0], [-2.518, 6.294, 0.89], [0.0, 1.259, 0.89], [0.0, 3.777, 0.89], [-2.518, 1.259, 0.89], [-2.518, 3.777, 0.89], [-1.259, 3.777, 1.78], [-1.259, 6.294, 1.78], [-3.777, 3.777, 1.78], [1.259, 3.777, 1.78], [-1.259, 1.259, 1.78], [-1.259, 5.036, 2.67], [-3.777, 2.518, 2.67], [1.259, 2.518, 2.67], [1.259, 5.036, 2.67], [-1.259, 2.518, 2.67], [0.0, 2.518, 3.561], [0.0, 5.036, 3.561], [-2.518, 2.518, 3.561], [-2.518, 5.036, 3.561], [0.0, 0.0, 3.561], [-2.518, 3.781, 4.442], [0.004, 6.292, 4.44], [0.003, 3.766, 4.452], [0.002, 1.258, 4.455], [-2.524, 6.302, 4.454], [-1.258, 3.755, 5.316], [-1.254, 6.318, 5.314], [-3.772, 3.804, 5.346], [-1.261, 1.233, 5.353], [1.252, 3.78, 5.38], [-1.262, 5.035, 6.139], [-3.771, 2.589, 6.214], [-1.279, 2.458, 6.218], [1.258, 2.538, 6.287], [1.243, 5.014, 6.304], [-2.433, 5.046, 7.123], [-2.522, 2.526, 7.126], [-0.101, 5.032, 7.143], [-4.984, 2.541, 7.177], [-0.074, 2.489, 7.211], [-2.106, 6.292, 7.938], [-2.127, 3.781, 7.951], [-0.394, 6.312, 7.957], [-0.464, 3.781, 7.971], [0.014, 1.246, 8.086], [-3.631, 5.219, 9.251], [-1.536, 1.122, 9.606], [-4.086, 2.424, 9.672], [-0.967, 3.946, 10.011], [1.129, 4.448, 11.333], [-0.092, 2.104, 11.452], [-1.553, 5.687, 11.523], [-2.676, 3.42, 11.57], [-4.571, 2.647, 13.0], [-2.058, 1.364, 12.919], [-3.328, 5.184, 13.255], [-0.788, 3.896, 13.23], [-2.692, 3.173, 14.716], [1.102, 4.639, 14.735], [-0.25, 1.941, 14.711], [-1.35, 5.851, 14.726], [-3.315, 5.159, 16.329], [-2.051, 1.386, 16.469], [-0.792, 3.896, 16.352], [-4.569, 2.646, 16.424], [-1.455, 5.767, 18.03], [-0.132, 2.033, 18.073], [1.097, 4.494, 18.047], [-2.683, 3.312, 18.04]]}, "structure_relaxed_in_r2scan": {"lattice_angstrom": [[2.518, 5.035, 0.0], [-5.035, 2.518, 0.0], [1.052, -1.829, 32.193]], "species": ["Ga", "Sc", "Sc", "Ga", "Ni", "Ni", "Ni", "Ni", "Ga", "Ga", "Sc", "Sc", "C", "C", "C", "C", "C", "C", "C", "C", "C", "C", "C", "C", "C", "C", "C", "C", "C", "C", "C", "C", "C", "C", "C", "C", "C", "C", "C", "C", "C", "C", "C", "C", "C", "C", "C", "C", "C", "C", "C", "C", "C", "C", "C", "C", "C", "C", "C", "C", "C", "C", "C", "C", "C", "C", "C", "C", "C", "C", "C", "C", "C", "C", "C", "C", "C", "C", "C", "C", "C", "C", "C", "C", "C", "C", "C", "C", "C", "C", "C", "C", "C", "C", "C", "C", "C", "C", "C", "C", "C", "C", "Sc", "Ga", "Sc", "Ga", "Ni", "Ni", "Ni", "Ni", "Ga", "Sc", "Sc", "Ga", "Ni", "Ni", "Ni", "Ni", "Ga", "Ga", "Sc", "Sc", "Ni", "Ni", "Ni", "Ni"], "cartesian_positions_angstrom": [[-1.84, 5.699, -12.217], [-3.12, 3.193, -12.396], [0.709, 4.464, -12.183], [-0.577, 1.952, -12.32], [-1.263, 3.768, -10.672], [-2.486, 1.365, -10.676], [-3.732, 5.018, -10.613], [-4.909, 2.583, -10.591], [0.46, 4.319, -9.176], [-2.797, 3.552, -8.919], [-0.695, 1.634, -8.594], [-1.607, 6.193, -8.443], [-2.492, 2.541, -7.181], [0.444, 5.038, -7.086], [2.11, 5.038, -7.058], [-2.961, 5.0, -7.053], [0.456, 2.551, -7.033], [-2.47, 1.286, -6.302], [-2.563, 3.752, -6.267], [0.004, 1.266, -6.221], [0.098, 3.792, -6.236], [-2.601, 6.29, -6.224], [-1.245, 3.794, -5.405], [-1.264, 6.279, -5.399], [-1.243, 1.321, -5.326], [-3.782, 3.713, -5.32], [1.259, 3.782, -5.256], [-1.256, 5.034, -4.488], [-1.258, 2.546, -4.459], [-3.778, 2.492, -4.454], [-3.779, 5.019, -4.427], [1.261, 5.055, -4.429], [0.0, 5.036, -3.561], [-2.518, 2.518, -3.561], [-2.518, 5.036, -3.561], [0.0, 0.0, -3.561], [0.0, 2.518, -3.561], [0.0, 6.294, -2.67], [-2.518, 3.777, -2.67], [-2.518, 6.294, -2.67], [0.0, 1.259, -2.67], [0.0, 3.777, -2.67], [1.259, 3.777, -1.78], [-1.259, 1.259, -1.78], [-1.259, 3.777, -1.78], [-1.259, 6.294, -1.78], [-3.777, 3.777, -1.78], [1.259, 5.036, -0.89], [-1.259, 2.518, -0.89], [-1.259, 5.036, -0.89], [-3.777, 2.518, -0.89], [1.259, 2.518, -0.89], [-2.518, 5.036, 0.0], [0.0, 0.0, 0.0], [0.0, 2.518, 0.0], [0.0, 5.036, 0.0], [-2.518, 2.518, 0.0], [-2.518, 6.294, 0.89], [0.0, 1.259, 0.89], [0.0, 3.777, 0.89], [-2.518, 1.259, 0.89], [-2.518, 3.777, 0.89], [-1.259, 3.777, 1.78], [-1.259, 6.294, 1.78], [-3.777, 3.777, 1.78], [1.259, 3.777, 1.78], [-1.259, 1.259, 1.78], [-1.259, 5.036, 2.67], [-3.777, 2.518, 2.67], [1.259, 2.518, 2.67], [1.259, 5.036, 2.67], [-1.259, 2.518, 2.67], [0.0, 2.518, 3.561], [0.0, 5.036, 3.561], [-2.518, 2.518, 3.561], [-2.518, 5.036, 3.561], [0.0, 0.0, 3.561], [-2.519, 3.78, 4.443], [0.008, 6.291, 4.444], [-0.004, 3.768, 4.457], [0.004, 1.259, 4.456], [-2.525, 6.302, 4.459], [-1.264, 3.76, 5.324], [-1.252, 6.319, 5.312], [-3.772, 3.804, 5.346], [-1.257, 1.235, 5.353], [1.249, 3.779, 5.384], [-1.26, 5.042, 6.141], [-3.762, 2.581, 6.21], [-1.277, 2.458, 6.216], [1.252, 2.533, 6.286], [1.244, 5.02, 6.301], [-2.434, 5.042, 7.104], [-2.52, 2.527, 7.118], [-0.098, 5.038, 7.137], [-4.983, 2.535, 7.159], [-0.076, 2.49, 7.186], [-2.098, 6.293, 7.931], [-2.137, 3.781, 7.944], [-0.398, 6.318, 7.949], [-0.458, 3.78, 7.96], [0.022, 1.244, 8.079], [-3.614, 5.228, 9.255], [-1.574, 1.111, 9.589], [-4.123, 2.44, 9.672], [-1.012, 3.923, 9.945], [1.022, 4.488, 11.387], [-0.191, 2.109, 11.427], [-1.484, 5.662, 11.511], [-2.626, 3.363, 11.575], [-4.568, 2.637, 12.964], [-2.054, 1.361, 13.053], [-3.333, 5.172, 13.195], [-0.79, 3.894, 13.293], [-2.738, 3.199, 14.794], [1.153, 4.604, 14.816], [-0.201, 1.911, 14.804], [-1.409, 5.863, 14.805], [-3.305, 5.154, 16.455], [-2.05, 1.372, 16.602], [-0.789, 3.887, 16.451], [-4.565, 2.639, 16.611], [-1.466, 5.714, 18.23], [-0.11, 2.068, 18.255], [1.076, 4.438, 18.258], [-2.65, 3.333, 18.252]]}}], "notes_on_the_results": {"notes": ["the search could add or remove atoms at the chemical potentials given, as if from a reservoir, and the interface energy includes what that gained; had the two crystals been their only source, with pure elements left over, the same cells would give 3.93 J/m², or less if those elements reacted in turn"]}, "run_times": ["structure search with the learned potential PET-MAD (126 atoms): 584 s on 16 vCPUs (Intel Xeon).", "r²SCAN relaxation in our DFT code (126 atoms): 400 s on 16 vCPUs (Intel Xeon).", "r²SCAN single point in our DFT code (126 atoms): 1,477 s on 16 vCPUs (Intel Xeon)."]}